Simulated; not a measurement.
{"formula": "Mg5Ag3", "space_group": "I4/mcm", "property": "electric field gradients and quadrupole couplings", "method": {"name": "r²SCAN", "program": "dft", "known_error": "In our tests on 74 crystals, 83 quadrupole couplings of various elements lay typically 10% from the measured ones, and within 25% four times in five, though small ones can be far off."}, "notes": ["The gradients are for atoms at rest. Vzz is the tensor's principal value of largest size. A coupling is the size of eQVzz/h, for the isotope's tabulated quadrupole moment Q (Stone, IAEA, INDC(NDS)-0833, 2021). A site's number counts its element's sites in the structure's order."], "caution": "Some of these results are doubtful; see the notes after them.", "values": {"sites": {"Mg1": {"Vzz_1e21_V_per_m2": -0.56, "asymmetry": 0.0, "Vzz_axis": "along c (towards a neighbouring Mg)", "isotope": "25Mg", "quadrupole_coupling_size_MHz": 2.67, "highest_NQR_line_MHz": 0.802}, "Mg2": {"Vzz_1e21_V_per_m2": -0.61, "asymmetry": 0.71, "Vzz_axis": "at right angles to c", "isotope": "25Mg", "quadrupole_coupling_size_MHz": 2.91, "highest_NQR_line_MHz": 0.808}, "Ag1": {"Vzz_1e21_V_per_m2": -11.7, "asymmetry": 0.0}, "Ag2": {"Vzz_1e21_V_per_m2": -2.66, "asymmetry": 0.96}}}, "structure": {"cell": {"a": 10.718, "c": 5.389}, "sites": [["Mg", "4b", 0, 0.5, 0.25], ["Mg", "16k", 0.0776, 0.2222, 0], ["Ag", "4a", 0, 0, 0.25], ["Ag", "8h", 0.167, 0.667, 0]], "relaxed_in": "r²SCAN", "starting_structure": "a calculated one from the Alexandria database"}, "ground_state": {"method": "r²SCAN", "program": "dft", "energy_above_hull_meV_per_atom": 18, "magnetic_order": "none"}, "notes_on_the_results": {"notes": ["At Mg2, a coarser mesh of k-points changes the gradient by 6%.", "At Ag1 and Ag2, a coarser mesh of k-points may change the gradient by up to a quarter, or by 0.04 × 10²¹ V/m² where it is small.", "Where the asymmetry is near 1, Vzz's sign and axis say little.", "The remaining notes are on the crystal's structure and ground state.", "Learned potentials relaxed some other structures of this formula and put them higher, and DFT didn't calculate them, so one may still be lower."]}, "run_times": {"this_property": ["r²SCAN single point with electric field gradients (16 atoms, 648 k-points): 18 s on 16 vCPUs (AMD EPYC).", "r²SCAN single point with electric field gradients (16 atoms, 320 k-points): 27 s on 4 vCPUs (AMD EPYC).", "Together these used 6.6 vCPU-minutes."]}}